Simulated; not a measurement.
{"formula": "CaPd3Sb", "space_group": "Imma", "property": "plasma frequency and Fermi velocity", "method": {"name": "r²SCAN", "program": "The DFT code and BoltzTraP2 26.3.1", "known_error": "In our tests on 28 metals, its plasma frequencies missed the measured ones by 13% in the median and were mostly too high, most of all in the magnets Fe and FeSn, at 1.7 and 2.6 times the measured."}, "notes": ["BoltzTraP2 interpolated the bands from 1352 irreducible k-points. The sums over the Fermi surface are at 300 K, without spin–orbit coupling. The plasma frequency is Drude's, unscreened. All electrons are taken to have one mean free path λ, which isn't calculated. Correlations that make electrons heavier are left out."], "structure": {"cell": {"a": 5.518, "b": 7.957, "c": 9.02}, "sites": [["Ca", "4e", 0, 0.25, 0.4954], ["Pd", "4e", 0, 0.25, 0.8144], ["Pd", "8g", 0.25, 0.0581, 0.25], ["Sb", "4a", 0, 0, 0]], "relaxed_in": "r²SCAN", "starting_structure": "a calculated one from the Alexandria database"}, "values": {"plasma_frequency_eV": 3.57, "rms_fermi_velocity_1e5_m_per_s": 6.0, "resistivity_times_mean_free_path_1e-16_ohm_m2": 25.4, "lowest_plasma_frequency_eV": 2.59, "highest_plasma_frequency_eV": 4.06, "resistivity_times_mean_free_path_along_best_axis_1e-16_ohm_m2": 21.4, "resistivity_times_mean_free_path_along_worst_axis_1e-16_ohm_m2": 38.1}, "ground_state": {"method": "r²SCAN", "program": "dft", "energy_above_hull_meV_per_atom": 84, "magnetic_order": "none"}, "notes_on_the_results": {"notes": ["The plasma frequency is 4.06 eV along c, 3.89 along a and 2.59 along b, with a root mean square of 3.57. On their own k-mesh, these sums have 0.27 states per eV and atom at the Fermi level.", "The resistivity times λ is 21.4 × 10⁻¹⁶ Ω m² along a, 22.1 along c and 38.1 along b, with a harmonic mean of 25.4."]}, "run_times": {"this_property": ["r²SCAN single point with band energies, 8 runs (10 atoms, 256 k-points): from 13 s (bands at 676 k-points) to 41 s (bands at 320 k-points) on 16 vCPUs, summing to 3.4 min.", "BoltzTraP2, band interpolation and Boltzmann transport, 4 runs (10 atoms): from 6 s (5 bands, 71 irreducible k-points) to 17 s (6 bands, 1,352 irreducible k-points) on 4 vCPUs, summing to 38 s.", "Together these used 56 vCPU-minutes."]}}